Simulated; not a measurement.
{"formula": "Y3Cu2Sn4", "space_group": "C2/m", "property": "electric field gradients and quadrupole couplings", "method": {"name": "r²SCAN", "program": "dft", "known_error": "In our tests on 74 crystals, 83 quadrupole couplings of various elements lay typically 10% from the measured ones, and within 25% four times in five, though small ones can be far off."}, "notes": ["The gradients are for atoms at rest. Vzz is the tensor's principal value of largest size. A coupling is the size of eQVzz/h, for the isotope's tabulated quadrupole moment Q (Stone, IAEA, INDC(NDS)-0833, 2021). A site's number counts its element's sites in the structure's order.", "Spin–orbit coupling is left out, which can move the gradients at and beside Sn. In our tests it moved some heavy elements' by next to nothing, and Bi's in Bi₂Se₃ by over half."], "caution": "Some of these results are doubtful; see the notes after them.", "values": {"sites": {"Y1": {"Vzz_1e21_V_per_m2": 4.0, "asymmetry": 0.38}, "Y2": {"Vzz_1e21_V_per_m2": 1.3, "asymmetry": 0.64}, "Cu": {"Vzz_1e21_V_per_m2": 1.82, "asymmetry": 0.92, "Vzz_axis": "at 69° to its shortest bond (to Sn)", "isotope": "63Cu", "quadrupole_coupling_size_MHz": 9.69, "highest_NQR_line_MHz": 5.48}, "Sn1": {"Vzz_1e21_V_per_m2": 14.7, "asymmetry": 0.18}, "Sn2": {"Vzz_1e21_V_per_m2": -12.5, "asymmetry": 0.89}}}, "structure": {"cell": {"a": 11.398, "b": 4.497, "c": 8.646, "beta": 105.53}, "sites": [["Y", "2a", 0, 0, 0], ["Y", "4i", 0.343, 0, 0.3336], ["Cu", "4i", 0.4126, 0, 0.729], ["Sn", "4i", 0.0745, 0, 0.3908], ["Sn", "4i", 0.2887, 0, 0.9278]], "relaxed_in": "r²SCAN", "starting_structure": "a guess, made by putting other elements into a known structure and scaling its cell"}, "ground_state": {"method": "r²SCAN", "program": "dft", "energy_above_hull_meV_per_atom": 92, "magnetic_order": "none"}, "notes_on_the_results": {"notes": ["By Löwdin's projections, Cu's d orbitals hold 9.75 electrons, and dxy + dx²−y² − (dxz + dyz)/2 − dz² is −0.07, with z along the axis of Vzz. These counts move charge from anions to cations, so they compare only between sites with like neighbours, and to about 0.03 electron. A positive imbalance makes Vzz more positive, but uneven p orbitals, which aren't counted, often outweigh it.", "At Y1, Y2, Sn1 and Sn2, a coarser mesh of k-points may change the gradient by up to a quarter, or by 0.04 × 10²¹ V/m² where it is small.", "Where the asymmetry is near 1, Vzz's sign and axis say little."]}, "run_times": {"this_property": ["r²SCAN single point with electric field gradients, 2 runs (9 atoms): 13 s (972 k-points) and 65 s (1,920 k-points) on 16 vCPUs.", "r²SCAN single point (9 atoms, 480 k-points): 9 s on 16 vCPUs (AMD EPYC).", "Together these used 23 vCPU-minutes."]}}